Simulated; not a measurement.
{"formula": "YPdGa", "space_group": "Pnma", "property": "vacancy", "of": {"defect": "Ga vacancy", "charge": 0}, "method": {"name": "r²SCAN supercell, relaxed in a fixed cell", "program": "dft", "known_error": "In 25 pure metals the vacancy's energy was 0.3 eV from the measured one on average and up to 1.1 eV off; no alloy or metallic compound was checked, and of magnetic compounds only two oxides, whose O vacancies were 0.3 and 0.9 eV too high."}, "notes": ["It is in a supercell of 48 atoms that repeats every 10.3 Å.", "In the compound the chemical potential of Ga is at most its element's, and wherever it is lower, the vacancy costs less by as much."], "caution": "The crystal's structure or ground state is in some doubt; see the notes after the results.", "values": {"formation_energy_with_its_atom_put_in_its_element_eV": 2.09, "the_same_with_no_atom_moved_eV": 2.19, "element_as": "α-Ga (space group Cmce)", "change_of_net_moment_muB": 0.0}, "structure": {"cell": {"a": 6.986, "b": 4.46, "c": 7.548}, "sites": [["Y", "4c", 0.015, 0.25, 0.2018], ["Pd", "4c", 0.2891, 0.25, 0.9085], ["Ga", "4c", 0.1826, 0.25, 0.5796]], "relaxed_in": "r²SCAN", "starting_structure": "a calculated one from the Materials Project"}, "ground_state": {"method": "r²SCAN", "program": "dft", "energy_above_hull_meV_per_atom": 0, "magnetic_order": "none"}, "notes_on_the_results": {"notes": ["Relaxing moves the nearest atoms: 4 Pd by 0.03 Å outwards on average; 3 Y by 0.11 Å inwards on average.", "A learned potential (PET-OMat) gave DFT its first guess, and found no other low minimum by pushing the atoms around this vacancy.", "The remaining notes are on the crystal's structure and ground state.", "Learned potentials relaxed some other structures of this formula and put them higher, and DFT didn't calculate them, so one may still be lower."]}, "run_times": {"this_property": ["The learned potential PET-OMat, relaxations of a supercell with a vacancy (47 atoms, 1 defect position): 22 s on 16 vCPUs (Intel Xeon).", "r²SCAN relaxation in a fixed cell, 2 runs (16 k-points, 4 steps): 23 s (48 atoms) and 49 s (47 atoms) on 16 vCPUs (AMD EPYC).", "r²SCAN single point, 5 runs: from 22 s (12 atoms, 768 k-points) to 3.2 min (47 atoms, 192 k-points) on 16 vCPUs (AMD EPYC), summing to 5.8 min.", "r²SCAN single point (12 atoms, 64 k-points): 11 s on 4 vCPUs (AMD EPYC).", "Together these used 2.0 vCPU-hours.", "Its runs, timed or not, include those on the perfect crystal, but not any shared ones behind its element's energy."]}}